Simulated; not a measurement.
{"material": "amorphous Sc₀.₈Si₀.₂O₁.₆ on Ge", "family": "amorphous insulators on silicon, germanium and other cubic channels", "design": {"channel": "Ge", "host": "Sc", "guest": "Si", "share": 0.2, "nitrogen": 0}, "what": "one periodic stack of amorphous Sc₀.₈Si₀.₂O₁.₆ and Ge(001), with two interfaces", "formula": "Sc40Ge88O96Si10", "method": "A stack is periodic, with two abrupt interfaces on Ge(001), and has no native oxide, interlayer, hydrogen or fixed charge. The insulator has just enough extra anions to take the electrons of the faces' cut bonds. The insulator was melted and quenched between the faces by the learned potential PET-MAD, with every mass set to 25 u, under restraints that keep the channel whole, its back bonds free of anions, the anions apart and the film unpolarised. Then r²SCAN relaxed it for up to about eight steps at one k-point, with the channel's inner planes held, and lined up the two sides by the potentials at their atoms. The insulator's edges are medians over 6 cells of the glass alone, which PET-MAD quenched and r²SCAN relaxed. They are from PBE0 with 1/ε∞ of exact exchange, in one snapshot of PET-MAD's zero-point and 300 K vibrations. The channel's edges are HSE06's at r²SCAN's lattice, with the valence edge raised as spin–orbit coupling raises r²SCAN's. The code is our DFT code, but for the channel's lattice and spin–orbit shift and the glass's ε∞, which are VASP's.", "check_against_measurements": {"summary": "This method failed its check, against internal photoemission from one group on 12 channels and photoemission from seven groups on silicon. Between channels, a change in the insulator's conduction edge over the channel's valence edge was 0.68 eV off (root mean square), where 0.5 was allowed and predicting no change gives 0.70. A change of insulator was 0.69 eV off for electrons, against 0.64, and 0.87 for holes, against 0.92. Without silica, both were about twice as far off as predicting no change. Against internal photoemission, the conduction edges of insulators other than silica lay 0.5 eV too low on silicon, on average, and 0.5 eV too high on germanium. Barriers for holes were 0.7 eV too high on average, and Al₂O₃'s and HfO₂'s on silicon 0.9 to 2.3 eV too high. Nine of the alloy channels weren't compared, SiGe among them. The channel's gap, which the barrier for electrons subtracts, is unchecked, as are the density, the permittivity and the bonds.", "properties": {}}, "caveats": ["The potential feels no long-range field, and it sets where the ions near the interface end up, and so the interface's dipole. Melting eight pairs again in r²SCAN moved their mean barriers by up to 0.7 eV, and the standard errors leave that out.", "A stack has a gap if r²SCAN gives it over 0.3 eV at its one k-point. The others are averaged in, and the mean is unsound if they are the majority.", "By our own rule, a cell is partly crystallised if its cations' strongest Bragg peak is over half a perfect crystal's. Glassy ones have 0.15 to 0.4 of it, and some lie between.", "The hybrid's gaps of these glasses can miss those of real films by about 2 eV either way. Silica's is 9.9 eV against a measured 8.9 (Afanas'ev and Stesmans, 2000)."], "this_stack": {"electron_barrier_ev": 2.458, "hole_barrier_ev": 3.411, "r2scan_gap_at_one_k_point_ev": 0.787}, "mean_of_all_stacks": {"electron_barrier_ev": 3.012, "hole_barrier_ev": 2.857, "percent_with_a_gap": 80.0}, "partly_crystallised": false, "strongest_bragg_peak_of_the_cations": 0.258, "mean_atom_of_the_channel_faces": {"bonds_to_insulator_anions": 2.0, "bonds_to_insulator_cations": 0.0, "bonds_along_the_face": 0.0, "share_with_under_four_bonds": 0.0}, "largest_force_left_ev_angstrom": 0.108, "quench_ps": 13.8, "structure_from_learned_potential": {"lattice_angstrom": [[11.361, 0.0, 0.0], [0.0, 11.361, 0.0], [0.0, 0.0, 31.869]], "sites_fractional": [["Ge", 0.0267, 0.0239, 0.4366], ["Ge", 0.2169, 0.2424, 0.4535], ["Ge", 0.0083, 0.4919, 0.4428], ["Ge", 0.2764, 0.7537, 0.4455], ["Ge", 0.4928, 0.9815, 0.4578], ["Ge", 0.7986, 0.2765, 0.4513], ["Ge", 0.5198, 0.5249, 0.4439], ["Ge", 0.7366, 0.725, 0.4519], ["Ge", 0.1289, 0.3697, 0.398], ["Ge", 0.3795, 0.1317, 0.4122], ["Ge", 0.1386, 0.8728, 0.4003], ["Ge", 0.3871, 0.6284, 0.3967], ["Ge", 0.6367, 0.3743, 0.4073], ["Ge", 0.8801, 0.1361, 0.3992], ["Ge", 0.6321, 0.8773, 0.4076], ["Ge", 0.8805, 0.6269, 0.4037], ["Ge", 0.0025, 0.2533, 0.3538], ["Ge", 0.2617, 0.0069, 0.3592], ["Ge", 0.0019, 0.7529, 0.3581], ["Ge", 0.2541, 0.5012, 0.3566], ["Ge", 0.5029, 0.2519, 0.3622], ["Ge", 0.751, 0.0018, 0.3594], ["Ge", 0.509, 0.7607, 0.3565], ["Ge", 0.7534, 0.5011, 0.3589], ["Ge", 0.125, 0.125, 0.3119], ["Ge", 0.375, 0.375, 0.3119], ["Ge", 0.125, 0.625, 0.3119], ["Ge", 0.375, 0.875, 0.3119], ["Ge", 0.625, 0.125, 0.3119], ["Ge", 0.875, 0.375, 0.3119], ["Ge", 0.625, 0.625, 0.3119], ["Ge", 0.875, 0.875, 0.3119], ["Ge", 0.0, 0.0, 0.2674], ["Ge", 0.25, 0.25, 0.2674], ["Ge", 0.0, 0.5, 0.2674], ["Ge", 0.25, 0.75, 0.2674], ["Ge", 0.5, 0.0, 0.2674], ["Ge", 0.75, 0.25, 0.2674], ["Ge", 0.5, 0.5, 0.2674], ["Ge", 0.75, 0.75, 0.2674], ["Ge", 0.125, 0.375, 0.2228], ["Ge", 0.375, 0.125, 0.2228], ["Ge", 0.125, 0.875, 0.2228], ["Ge", 0.375, 0.625, 0.2228], ["Ge", 0.625, 0.375, 0.2228], ["Ge", 0.875, 0.125, 0.2228], ["Ge", 0.625, 0.875, 0.2228], ["Ge", 0.875, 0.625, 0.2228], ["Ge", 0.0, 0.25, 0.1782], ["Ge", 0.25, 0.0, 0.1782], ["Ge", 0.0, 0.75, 0.1782], ["Ge", 0.25, 0.5, 0.1782], ["Ge", 0.5, 0.25, 0.1782], ["Ge", 0.75, 0.0, 0.1782], ["Ge", 0.5, 0.75, 0.1782], ["Ge", 0.75, 0.5, 0.1782], ["Ge", 0.125, 0.125, 0.1337], ["Ge", 0.375, 0.375, 0.1337], ["Ge", 0.125, 0.625, 0.1337], ["Ge", 0.375, 0.875, 0.1337], ["Ge", 0.625, 0.125, 0.1337], ["Ge", 0.875, 0.375, 0.1337], ["Ge", 0.625, 0.625, 0.1337], ["Ge", 0.875, 0.875, 0.1337], ["Ge", 0.9959, 0.0005, 0.0865], ["Ge", 0.2493, 0.2569, 0.0892], ["Ge", 0.0052, 0.4953, 0.0884], ["Ge", 0.25, 0.7535, 0.0883], ["Ge", 0.5029, 0.9974, 0.0872], ["Ge", 0.7509, 0.2496, 0.0866], ["Ge", 0.5002, 0.4967, 0.088], ["Ge", 0.7513, 0.7547, 0.0878], ["Ge", 0.1326, 0.3789, 0.0404], ["Ge", 0.3764, 0.1329, 0.0477], ["Ge", 0.1254, 0.8774, 0.0426], ["Ge", 0.3785, 0.6277, 0.0456], ["Ge", 0.6248, 0.3736, 0.0411], ["Ge", 0.8766, 0.1303, 0.0392], ["Ge", 0.6318, 0.8786, 0.0391], ["Ge", 0.8879, 0.6312, 0.0474], ["Ge", 0.0291, 0.234, 0.9958], ["Ge", 0.2379, 0.0259, 0.0036], ["Ge", 0.0224, 0.7325, 0.9979], ["Ge", 0.2414, 0.5307, 0.9968], ["Ge", 0.506, 0.2337, 0.9965], ["Ge", 0.732, 0.0279, 0.9914], ["Ge", 0.5217, 0.7262, 0.9994], ["Ge", 0.7471, 0.5229, 0.0055], ["O", 0.4298, 0.2488, 0.9471], ["O", 0.1405, 0.6419, 0.9778], ["O", 0.2146, 0.9433, 0.6415], ["Si", 0.0925, 0.9335, 0.6686], ["O", 0.1077, 0.6029, 0.6373], ["Sc", 0.5734, 0.9882, 0.5879], ["O", 0.3587, 0.7081, 0.7848], ["Sc", 0.3821, 0.856, 0.6453], ["O", 0.1302, 0.824, 0.808], ["O", 0.0084, 0.0534, 0.6633], ["Sc", 0.6908, 0.8657, 0.6779], ["O", 0.8003, 0.7725, 0.4997], ["Sc", 0.3149, 0.8696, 0.839], ["O", 0.9198, 0.9053, 0.5606], ["O", 0.2397, 0.3722, 0.7548], ["O", 0.1068, 0.5503, 0.4786], ["O", 0.0209, 0.3205, 0.8408], ["Sc", 0.3784, 0.8476, 0.5296], ["O", 0.7836, 0.4982, 0.8742], ["O", 0.3214, 0.5111, 0.9495], ["O", 0.7185, 0.3518, 0.5629], ["O", 0.4597, 0.7725, 0.8603], ["O", 0.8086, 0.4976, 0.9557], ["O", 0.4596, 0.7539, 0.9508], ["Sc", 0.9005, 0.4061, 0.9105], ["Sc", 0.6897, 0.585, 0.915], ["Sc", 0.4555, 0.6211, 0.8243], ["Sc", 0.9822, 0.9378, 0.8203], ["Sc", 0.2413, 0.0856, 0.7625], ["Sc", 0.2671, 0.5175, 0.5061], ["O", 0.3823, 0.169, 0.79], ["Si", 0.4223, 0.1468, 0.6736], ["Si", 0.6211, 0.2857, 0.5932], ["Si", 0.8163, 0.8109, 0.5479], ["O", 0.7668, 0.7206, 0.6554], ["Si", 0.991, 0.1931, 0.8197], ["O", 0.1148, 0.1241, 0.4718], ["Sc", 0.6526, 0.7074, 0.6031], ["Sc", 0.6073, 0.8796, 0.8654], ["O", 0.2836, 0.7009, 0.4984], ["O", 0.6951, 0.8642, 0.5676], ["O", 0.6005, 0.1139, 0.9781], ["O", 0.1662, 0.6367, 0.7257], ["O", 0.9241, 0.1049, 0.8519], ["O", 0.3749, 0.8727, 0.4612], ["O", 0.5813, 0.0377, 0.8937], ["Si", 0.1154, 0.4297, 0.8513], ["O", 0.1189, 0.5316, 0.8142], ["O", 0.3299, 0.9792, 0.9631], ["O", 0.8509, 0.1854, 0.5904], ["Sc", 0.4974, 0.1242, 0.8381], ["Sc", 0.5168, 0.4368, 0.6692], ["O", 0.8362, 0.6935, 0.5774], ["Sc", 0.2293, 0.3043, 0.6969], ["Sc", 0.9307, 0.6814, 0.6323], ["Sc", 0.0593, 0.9741, 0.5266], ["O", 0.3582, 0.5538, 0.8686], ["O", 0.3398, 0.5155, 0.5678], ["O", 0.9068, 0.2194, 0.7783], ["O", 0.5194, 0.0588, 0.6527], ["Sc", 0.1106, 0.2653, 0.5501], ["O", 0.9839, 0.3011, 0.9507], ["Sc", 0.8499, 0.8451, 0.9084], ["Sc", 0.9076, 0.0241, 0.612], ["O", 0.8926, 0.9818, 0.7682], ["Sc", 0.0994, 0.4934, 0.7508], ["O", 0.0549, 0.5052, 0.8887], ["O", 0.133, 0.1734, 0.7223], ["O", 0.9634, 0.9431, 0.4767], ["O", 0.2047, 0.334, 0.4987], ["O", 0.2773, 0.2108, 0.5653], ["Sc", 0.3986, 0.4018, 0.9015], ["Sc", 0.7377, 0.047, 0.7946], ["O", 0.3273, 0.4306, 0.6592], ["O", 0.0691, 0.0947, 0.5728], ["O", 0.8444, 0.2324, 0.696], ["O", 0.9269, 0.4728, 0.6322], ["O", 0.0022, 0.8383, 0.6463], ["O", 0.7728, 0.2789, 0.8995], ["Sc", 0.3454, 0.6755, 0.9131], ["O", 0.9523, 0.3326, 0.543], ["Sc", 0.2514, 0.0516, 0.5885], ["Sc", 0.0916, 0.6909, 0.8536], ["O", 0.6366, 0.622, 0.983], ["O", 0.2216, 0.932, 0.539], ["Sc", 0.4271, 0.0691, 0.9251], ["O", 0.9403, 0.7798, 0.9556], ["Sc", 0.2161, 0.7941, 0.7507], ["O", 0.5394, 0.5706, 0.6166], ["O", 0.6851, 0.3028, 0.6404], ["O", 0.4135, 0.4718, 0.4784], ["Sc", 0.4772, 0.708, 0.736], ["Sc", 0.7597, 0.111, 0.887], ["Sc", 0.8586, 0.3115, 0.6394], ["O", 0.4987, 0.3483, 0.6033], ["O", 0.7889, 0.207, 0.5022], ["O", 0.3258, 0.935, 0.7776], ["O", 0.3108, 0.1932, 0.6463], ["O", 0.6759, 0.1763, 0.8321], ["O", 0.3683, 0.0732, 0.7128], ["O", 0.4746, 0.4514, 0.7893], ["O", 0.2409, 0.3618, 0.857], ["O", 0.7732, 0.9445, 0.8509], ["Sc", 0.3491, 0.3368, 0.805], ["Sc", 0.4941, 0.9909, 0.751], ["O", 0.7017, 0.4119, 0.797], ["Si", 0.8289, 0.2685, 0.5465], ["O", 0.2241, 0.7664, 0.8827], ["O", 0.7581, 0.0127, 0.6502], ["O", 0.1332, 0.3785, 0.6022], ["O", 0.8954, 0.3946, 0.4625], ["Sc", 0.6651, 0.3634, 0.8591], ["O", 0.6519, 0.0827, 0.7379], ["O", 0.5105, 0.9695, 0.5129], ["O", 0.1172, 0.9236, 0.7188], ["O", 0.4723, 0.2918, 0.8573], ["O", 0.3635, 0.0225, 0.8681], ["O", 0.7941, 0.001, 0.9407], ["O", 0.096, 0.4082, 0.6835], ["O", 0.1335, 0.1241, 0.9802], ["O", 0.3408, 0.6942, 0.6223], ["O", 0.7013, 0.7583, 0.9], ["O", 0.3368, 0.7813, 0.7004], ["Sc", 0.9731, 0.1074, 0.7274], ["O", 0.5616, 0.4767, 0.8976], ["O", 0.5656, 0.8336, 0.6355], ["O", 0.4018, 0.9467, 0.5881], ["O", 0.6436, 0.4382, 0.7218], ["O", 0.5685, 0.9717, 0.808], ["O", 0.4824, 0.7141, 0.5585], ["O", 0.5964, 0.6251, 0.7771], ["Sc", 0.6704, 0.1525, 0.6818], ["Sc", 0.2794, 0.6087, 0.6764], ["Si", 0.6039, 0.482, 0.7687], ["O", 0.5004, 0.2574, 0.6902], ["Si", 0.0717, 0.4657, 0.6371], ["O", 0.9308, 0.4715, 0.7454], ["O", 0.9621, 0.8031, 0.8626], ["O", 0.5725, 0.8529, 0.724], ["O", 0.608, 0.1528, 0.578], ["Sc", 0.8152, 0.3589, 0.749], ["O", 0.4493, 0.5745, 0.6999], ["Sc", 0.3242, 0.3461, 0.6016], ["O", 0.0951, 0.1023, 0.8031], ["O", 0.6218, 0.6265, 0.4684], ["Si", 0.4233, 0.6168, 0.5894]]}, "structure_after_r2scan": {"lattice_angstrom": [[11.361, 0.0, 0.0], [0.0, 11.361, 0.0], [0.0, 0.0, 31.869]], "sites_fractional": [["Ge", 0.0203, 0.0277, 0.4384], ["Ge", 0.2106, 0.2456, 0.451], ["Ge", 0.995, 0.4881, 0.4417], ["Ge", 0.2663, 0.7514, 0.4426], ["Ge", 0.4803, 0.9755, 0.4575], ["Ge", 0.7869, 0.2733, 0.449], ["Ge", 0.5084, 0.5208, 0.4424], ["Ge", 0.724, 0.719, 0.4495], ["Ge", 0.1223, 0.3722, 0.3972], ["Ge", 0.3746, 0.1312, 0.4129], ["Ge", 0.1283, 0.875, 0.401], ["Ge", 0.3806, 0.6273, 0.3954], ["Ge", 0.6286, 0.3728, 0.4065], ["Ge", 0.8758, 0.1339, 0.3988], ["Ge", 0.6244, 0.8765, 0.4081], ["Ge", 0.8724, 0.6255, 0.4032], ["Ge", 0.9998, 0.2508, 0.3532], ["Ge", 0.2579, 0.0042, 0.3593], ["Ge", 0.9974, 0.751, 0.3576], ["Ge", 0.2507, 0.4992, 0.3552], ["Ge", 0.4995, 0.249, 0.361], ["Ge", 0.7476, 0.9991, 0.3587], ["Ge", 0.5057, 0.7589, 0.3559], ["Ge", 0.7495, 0.498, 0.3581], ["Ge", 0.125, 0.125, 0.3119], ["Ge", 0.375, 0.375, 0.3119], ["Ge", 0.125, 0.625, 0.3119], ["Ge", 0.375, 0.875, 0.3119], ["Ge", 0.625, 0.125, 0.3119], ["Ge", 0.875, 0.375, 0.3119], ["Ge", 0.625, 0.625, 0.3119], ["Ge", 0.875, 0.875, 0.3119], ["Ge", 0.0, 0.0, 0.2674], ["Ge", 0.25, 0.25, 0.2674], ["Ge", 0.0, 0.5, 0.2674], ["Ge", 0.25, 0.75, 0.2674], ["Ge", 0.5, 0.0, 0.2674], ["Ge", 0.75, 0.25, 0.2674], ["Ge", 0.5, 0.5, 0.2674], ["Ge", 0.75, 0.75, 0.2674], ["Ge", 0.125, 0.375, 0.2228], ["Ge", 0.375, 0.125, 0.2228], ["Ge", 0.125, 0.875, 0.2228], ["Ge", 0.375, 0.625, 0.2228], ["Ge", 0.625, 0.375, 0.2228], ["Ge", 0.875, 0.125, 0.2228], ["Ge", 0.625, 0.875, 0.2228], ["Ge", 0.875, 0.625, 0.2228], ["Ge", 0.0, 0.25, 0.1782], ["Ge", 0.25, 0.0, 0.1782], ["Ge", 0.0, 0.75, 0.1782], ["Ge", 0.25, 0.5, 0.1782], ["Ge", 0.5, 0.25, 0.1782], ["Ge", 0.75, 0.0, 0.1782], ["Ge", 0.5, 0.75, 0.1782], ["Ge", 0.75, 0.5, 0.1782], ["Ge", 0.125, 0.125, 0.1337], ["Ge", 0.375, 0.375, 0.1337], ["Ge", 0.125, 0.625, 0.1337], ["Ge", 0.375, 0.875, 0.1337], ["Ge", 0.625, 0.125, 0.1337], ["Ge", 0.875, 0.375, 0.1337], ["Ge", 0.625, 0.625, 0.1337], ["Ge", 0.875, 0.875, 0.1337], ["Ge", 0.9949, 0.999, 0.0872], ["Ge", 0.2497, 0.2554, 0.0894], ["Ge", 0.0041, 0.4941, 0.089], ["Ge", 0.2495, 0.752, 0.0886], ["Ge", 0.5035, 0.9952, 0.0876], ["Ge", 0.7499, 0.2478, 0.0867], ["Ge", 0.4991, 0.4956, 0.0882], ["Ge", 0.7502, 0.753, 0.0878], ["Ge", 0.1271, 0.3732, 0.0406], ["Ge", 0.3723, 0.1251, 0.0481], ["Ge", 0.1194, 0.8712, 0.0431], ["Ge", 0.3735, 0.6231, 0.0453], ["Ge", 0.6183, 0.367, 0.0407], ["Ge", 0.8736, 0.1249, 0.0393], ["Ge", 0.6258, 0.8714, 0.038], ["Ge", 0.8814, 0.6238, 0.0473], ["Ge", 0.0248, 0.2267, 0.9963], ["Ge", 0.2322, 0.0185, 0.005], ["Ge", 0.015, 0.725, 0.9988], ["Ge", 0.2346, 0.5245, 0.9978], ["Ge", 0.5005, 0.2217, 0.9963], ["Ge", 0.7278, 0.0203, 0.9923], ["Ge", 0.5136, 0.7188, 0.9979], ["Ge", 0.7392, 0.5154, 0.0059], ["O", 0.4207, 0.2324, 0.9474], ["O", 0.1338, 0.6355, 0.9789], ["O", 0.1851, 0.9235, 0.6396], ["Si", 0.0641, 0.9106, 0.6673], ["O", 0.0822, 0.5809, 0.6353], ["Sc", 0.5484, 0.9727, 0.5862], ["O", 0.3325, 0.6902, 0.7831], ["Sc", 0.3534, 0.8375, 0.6435], ["O", 0.1035, 0.804, 0.8064], ["O", 0.9782, 0.0295, 0.6619], ["Sc", 0.661, 0.8495, 0.676], ["O", 0.7906, 0.7635, 0.4977], ["Sc", 0.2962, 0.8515, 0.8376], ["O", 0.89, 0.8795, 0.5634], ["O", 0.214, 0.3458, 0.7532], ["O", 0.0892, 0.5478, 0.4789], ["O", 0.002, 0.3021, 0.8384], ["Sc", 0.3588, 0.8363, 0.5276], ["O", 0.7644, 0.4793, 0.8739], ["O", 0.3083, 0.4989, 0.9496], ["O", 0.6947, 0.3381, 0.5623], ["O", 0.4423, 0.7549, 0.8577], ["O", 0.7951, 0.4846, 0.9554], ["O", 0.452, 0.7377, 0.9485], ["Sc", 0.8833, 0.3885, 0.9108], ["Sc", 0.672, 0.5666, 0.9154], ["Sc", 0.4329, 0.6039, 0.8216], ["Sc", 0.9575, 0.9188, 0.8196], ["Sc", 0.2169, 0.066, 0.7604], ["Sc", 0.2514, 0.511, 0.5036], ["O", 0.3625, 0.1458, 0.7886], ["Si", 0.3955, 0.1274, 0.6714], ["Si", 0.5952, 0.27, 0.5913], ["Si", 0.7873, 0.7888, 0.5473], ["O", 0.7384, 0.7047, 0.6537], ["Si", 0.9701, 0.1744, 0.818], ["O", 0.1059, 0.1345, 0.4699], ["Sc", 0.6231, 0.6884, 0.6018], ["Sc", 0.5899, 0.8597, 0.8654], ["O", 0.2705, 0.695, 0.4949], ["O", 0.6651, 0.842, 0.5654], ["O", 0.6004, 0.1085, 0.9781], ["O", 0.1412, 0.6134, 0.7246], ["O", 0.9037, 0.0873, 0.8506], ["O", 0.3568, 0.8741, 0.4596], ["O", 0.5638, 0.0186, 0.8936], ["Si", 0.0946, 0.412, 0.8495], ["O", 0.0984, 0.5133, 0.8123], ["O", 0.3205, 0.9647, 0.9642], ["O", 0.826, 0.1711, 0.5888], ["Sc", 0.477, 0.1053, 0.8376], ["Sc", 0.4872, 0.4168, 0.6673], ["O", 0.8033, 0.6688, 0.5756], ["Sc", 0.2026, 0.2826, 0.6945], ["Sc", 0.9007, 0.6593, 0.6307], ["Sc", 0.0331, 0.9345, 0.5303], ["O", 0.3513, 0.5344, 0.8692], ["O", 0.3135, 0.4996, 0.566], ["O", 0.8845, 0.2008, 0.777], ["O", 0.4958, 0.0431, 0.6508], ["Sc", 0.0869, 0.2427, 0.5429], ["O", 0.9748, 0.2888, 0.9507], ["Sc", 0.8344, 0.828, 0.9099], ["Sc", 0.8784, 0.0087, 0.6104], ["O", 0.8685, 0.9643, 0.7671], ["Sc", 0.0744, 0.4696, 0.7495], ["O", 0.0345, 0.4873, 0.8869], ["O", 0.1062, 0.1508, 0.7197], ["O", 0.9491, 0.955, 0.4788], ["O", 0.1953, 0.3314, 0.4976], ["O", 0.2483, 0.1918, 0.5626], ["Sc", 0.3841, 0.3825, 0.902], ["Sc", 0.7142, 0.0285, 0.7936], ["O", 0.2989, 0.4107, 0.6569], ["O", 0.0423, 0.0708, 0.5697], ["O", 0.817, 0.2139, 0.6944], ["O", 0.8996, 0.4549, 0.6307], ["O", 0.9768, 0.8122, 0.6462], ["O", 0.7588, 0.2595, 0.8989], ["Sc", 0.3321, 0.6586, 0.9122], ["O", 0.93, 0.3169, 0.5415], ["Sc", 0.2241, 0.0345, 0.5872], ["Sc", 0.0704, 0.6733, 0.8519], ["O", 0.6286, 0.6136, 0.9832], ["O", 0.2015, 0.9137, 0.538], ["Sc", 0.4104, 0.0545, 0.9247], ["O", 0.9301, 0.767, 0.9563], ["Sc", 0.1884, 0.7727, 0.7495], ["O", 0.5099, 0.5523, 0.6154], ["O", 0.6568, 0.2864, 0.6391], ["O", 0.4011, 0.4683, 0.4767], ["Sc", 0.4488, 0.6897, 0.7334], ["Sc", 0.7422, 0.0916, 0.8866], ["Sc", 0.831, 0.2944, 0.638], ["O", 0.4709, 0.3294, 0.6009], ["O", 0.7647, 0.202, 0.4994], ["O", 0.3004, 0.9158, 0.7761], ["O", 0.2844, 0.1722, 0.6435], ["O", 0.6562, 0.1578, 0.8319], ["O", 0.3423, 0.0526, 0.7105], ["O", 0.4483, 0.4316, 0.7875], ["O", 0.2208, 0.3469, 0.8555], ["O", 0.7541, 0.9263, 0.8496], ["Sc", 0.3262, 0.3146, 0.8037], ["Sc", 0.4688, 0.9756, 0.7506], ["O", 0.6753, 0.3946, 0.796], ["Si", 0.805, 0.2561, 0.5448], ["O", 0.2084, 0.7435, 0.8799], ["O", 0.7284, 0.9961, 0.6473], ["O", 0.1057, 0.3562, 0.6], ["O", 0.8827, 0.3906, 0.4612], ["Sc", 0.6479, 0.3442, 0.8595], ["O", 0.6268, 0.0657, 0.7368], ["O", 0.4933, 0.9585, 0.5129], ["O", 0.0905, 0.9021, 0.7174], ["O", 0.4504, 0.2723, 0.8565], ["O", 0.3453, 0.0032, 0.868], ["O", 0.782, 0.9861, 0.9409], ["O", 0.068, 0.386, 0.6814], ["O", 0.1318, 0.1192, 0.9808], ["O", 0.3125, 0.6758, 0.6209], ["O", 0.6864, 0.7404, 0.8998], ["O", 0.3082, 0.7611, 0.6986], ["Sc", 0.9462, 0.0882, 0.7255], ["O", 0.5488, 0.448, 0.9013], ["O", 0.5363, 0.8159, 0.6341], ["O", 0.3767, 0.9323, 0.5872], ["O", 0.6169, 0.4163, 0.7204], ["O", 0.5467, 0.953, 0.8074], ["O", 0.4552, 0.6982, 0.5576], ["O", 0.5694, 0.6053, 0.7745], ["Sc", 0.6426, 0.1368, 0.6806], ["Sc", 0.2504, 0.5886, 0.6744], ["Si", 0.5775, 0.4618, 0.7669], ["O", 0.4699, 0.2394, 0.6888], ["Si", 0.0453, 0.4441, 0.6347], ["O", 0.905, 0.4514, 0.7451], ["O", 0.9449, 0.7882, 0.8638], ["O", 0.5429, 0.8365, 0.7224], ["O", 0.5859, 0.1371, 0.576], ["Sc", 0.7893, 0.3389, 0.7484], ["O", 0.4204, 0.5535, 0.6985], ["Sc", 0.2949, 0.3289, 0.5984], ["O", 0.0738, 0.0832, 0.8017], ["O", 0.609, 0.6234, 0.467], ["Si", 0.3955, 0.6003, 0.588]]}, "definitions": "The barrier for holes is the channel's valence edge less the insulator's, and that for electrons is the insulator's conduction edge less the channel's. By our own rule, the glass's valence edge passes over one filled level for every 20 anions, which in oxides usually puts it 0.2 to 0.7 eV under the highest, and with nitrogen can put it further. Its conduction edge passes over up to as many empty levels that are spread over fewer than ten atoms.", "run_times": ["r²SCAN and HSE06 on the channel's crystal in our DFT code (8 atoms): 44 s on 16 vCPUs (Intel Xeon).", "melt, quench and vibrations of the glass with PET-MAD, 6 runs (104 atoms): 2,207 to 3,698 s each on 4 vCPUs (AMD EPYC).", "r²SCAN relaxation of the glass in our DFT code, 6 runs (104 atoms): 106 to 353 s each on 16 vCPUs (AMD EPYC, Intel Xeon).", "levels of the glass in our DFT code, once with HSE06 and twice with dielectric-dependent PBE0, 6 runs (104 atoms): 241 to 476 s each on 16 vCPUs (AMD EPYC, Intel Xeon).", "melt and quench of the insulator on the channel with PET-MAD, 10 runs (234 atoms): 721 to 1,499 s each on 16 vCPUs (AMD EPYC, Intel Xeon).", "r²SCAN relaxation of the stack in our DFT code, 10 runs (234 atoms): 256 to 533 s each on 16 vCPUs (AMD EPYC, Intel Xeon)."]}